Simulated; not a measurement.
{"formula": "Cs2RbBiF6", "space_group": "Fm-3m", "property": "surface energy and band edges", "of": {"face": "(1 1 0)", "termination": "2 F, with Cs2RbBiF2 at 1.59 Å beneath it as cut"}, "method": {"name": "r²SCAN on a slab, with HSE06 for the band edges that are marked so", "program": "dft", "known_error": "In our tests on ten faces, ionisation energies were on average 0.4 eV off in HSE06 and 0.8 in r²SCAN, and up to 1.1 and 1.7 too low (MgO), and seven faces' affinities 0.3 and 0.4 eV off on average, and up to 0.9 and 1.2; the surface energy is untested."}, "notes": ["The band edges are the crystal's own, and leave out the face's states in the gap.", "The cut breaks 17.6 Cs–F (3.47 Å) and 5.9 Rb–F (2.65 Å) bonds per nm², for the two new faces together.", "The slab is bare and stoichiometric. A learned potential (PET-OMat) chose its cut and starting positions, from which r²SCAN relaxed it, with its middle held. A reconstruction may have been missed.", "The remaining notes are on the crystal's structure and ground state.", "A real form can lie above another if it is made at high pressure or temperature. DFT can also misrank two forms, as r²SCAN puts rutile above anatase, and hcp Co above bcc.", "Without spin–orbit coupling, the gap in r²SCAN of a compound of Pb, Bi or Po can be far wider than the real one, as it is in PbTe and Bi₂Te₃.", "With spin–orbit coupling a gap in r²SCAN is usually too narrow, so it needn't be nearer the real one than the gap without."], "caution": "Some of these results are doubtful; see the notes after them.", "values": {"surface_energy_J_per_m2": null, "ionisation_energy_eV": 5.67, "electron_affinity_eV": 0.42, "ionisation_energy_hse06_eV": 6.34, "electron_affinity_hse06_eV": 0.24, "gap_at_face_eV": 4.61, "filled_surface_states_above_valence_top_eV": 0.14, "empty_surface_states_below_conduction_bottom_eV": 0.5, "tensile_surface_stress_averaged_over_directions_N_per_m": 0.0, "outer_atoms_move_out_from_slab_middle_A": {"F": -0.59}}, "structure": {"cell": {"a": 9.813}, "sites": [["Cs", "8c", 0.25, 0.25, 0.25], ["Rb", "4a", 0, 0, 0], ["Bi", "4b", 0.5, 0.5, 0.5], ["F", "24e", 0.2703, 0, 0]], "relaxed_in": "r²SCAN", "starting_structure": "a measured one from the Crystallography Open Database", "slab": {"atoms": 50, "thickness_A": 17.3, "surface_cell": {"a": 6.94, "b": 9.81, "gamma": 90.0}}}, "ground_state": {"method": "r²SCAN", "program": "dft", "energy_above_hull_meV_per_atom": 19, "magnetic_order": "none"}, "notes_on_the_results": {"notes": ["Relaxed in a learned potential, the crystal would itself distort in this face's cell. That may have lowered the surface energy by up to 0.08 J/m², so it isn't given as a value. The slab's free planes may have distorted too, so its other values are less sure.", "The lowest of the face's empty states lies only 0.92 eV under the vacuum level, and so may reach well outside the face.", "The values leave out spin–orbit coupling, which takes the crystal's gap from 5.25 to 4.47 eV, and can move both band edges.", "The remaining notes are on the crystal's structure and ground state.", "The crystal lies 19 meV per atom above another structure of this formula, one from Alexandria in space group P2_1/c."]}, "run_times": {"this_property": ["The learned potential PET-OMat, first guess at the structure, which DFT may not use (10 atoms): 9 s on 4 vCPUs (AMD EPYC).", "The learned potential PET-OMat, screening and relaxations of candidate slabs, 3 runs (at most 128 atoms): from 50 s (1 face) to 11 min (7 faces) on 16 vCPUs, summing to 17 min.", "r²SCAN single point, 11 runs: from 8 s (10 atoms, 45 k-points) to 55 s (50 atoms, 9 k-points, cell with vacuum) on 4 vCPUs (Intel Xeon), summing to 5.6 min.", "r²SCAN single point, 3 runs (cell with vacuum): from 12 s (50 atoms, 9 k-points) to 32 s (60 atoms, 6 k-points) on 16 vCPUs (Intel Xeon), summing to 69 s.", "r²SCAN relaxation in a fixed cell, 7 runs (cell with vacuum): from 18 s (30 atoms, 9 k-points, 4 steps) to 70 s (60 atoms, 6 k-points, 6 steps) on 16 vCPUs (Intel Xeon), summing to 4.0 min.", "r²SCAN single point with band energies, 3 runs (50 atoms, 9 k-points, cell with vacuum): from 30 s (bands at 16 k-points) to 64 s (bands at 14 k-points) on 16 vCPUs (Intel Xeon), summing to 2.2 min.", "r²SCAN single point with band energies (10 atoms, 3×3×3 k-mesh, bands at 1 k-point): 5 s on 4 vCPUs (Intel Xeon).", "HSE06 single point with band energies (10 atoms, 3×3×3 k-mesh, bands at 2 k-points): 10 s on 16 vCPUs (Intel Xeon).", "HSE06 single point, 3 runs (30 atoms, 4 k-points, cell with vacuum): 17 to 62 s each on 16 vCPUs, summing to 98 s.", "Together these used 7.3 vCPU-hours.", "These runs were for 4 cuts of its faces together."]}}